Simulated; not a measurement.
{"formula": "Rh2CoSb", "space_group": "I4/mmm", "property": "plasma frequency and Fermi velocity", "method": {"name": "r²SCAN", "program": "The DFT code and BoltzTraP2 26.3.1", "known_error": "In our tests on 28 metals, its plasma frequencies missed the measured ones by 13% in the median and were mostly too high, most of all in the magnets Fe and FeSn, at 1.7 and 2.6 times the measured."}, "notes": ["BoltzTraP2 interpolated the bands from 301 irreducible k-points. The sums over the Fermi surface are at 300 K, without spin–orbit coupling. The plasma frequency is Drude's, unscreened. All electrons are taken to have one mean free path λ, which isn't calculated. Correlations that make electrons heavier are left out.", "These are the figures of the magnetic order that is given, and can change much with that order.", "The remaining notes are on the crystal's structure and ground state.", "r²SCAN puts the magnetic metals Cr, Fe and Co too low in energy beside many of their compounds, so one that has been made can seem unstable, most of all where that element is among its competing phases.", "r²SCAN can give a metal moments that are too large, or that the real one lacks, and can choose the wrong order."], "values": {"plasma_frequency_eV": 5.22, "rms_fermi_velocity_1e5_m_per_s": 7.17, "resistivity_times_mean_free_path_1e-16_ohm_m2": 13.9, "lowest_plasma_frequency_eV": 4.27, "highest_plasma_frequency_eV": 6.73, "resistivity_times_mean_free_path_along_best_axis_1e-16_ohm_m2": 8.54, "resistivity_times_mean_free_path_along_worst_axis_1e-16_ohm_m2": 20.1, "spin_polarisation_of_current_percent": 52}, "structure": {"cell": {"a": 4.026, "c": 7.189}, "sites": [["Rh", "4d", 0, 0.5, 0.25], ["Co", "2a", 0, 0, 0], ["Sb", "2b", 0, 0, 0.5]], "relaxed_in": "r²SCAN", "starting_structure": "a calculated one from the Materials Cloud three-dimensional crystals database, as copied in the data set Massive Atomic Diversity"}, "ground_state": {"method": "r²SCAN", "program": "dft", "energy_above_hull_meV_per_atom": 46, "magnetic_order": "ferromagnetic"}, "notes_on_the_results": {"notes": ["The plasma frequency is 4.27 eV in the ab plane and 6.73 along c, with a root mean square of 5.22.", "The resistivity times λ is 20.1 × 10⁻¹⁶ Ω m² in the ab plane and 8.54 along c, with a harmonic mean of 13.9.", "The mean plasma frequency is 4.54 eV for the majority spin and 2.56 eV for the minority spin, which add in squares. In these sums the two spins have 0.16 and 0.14 states per eV and atom, with root-mean-square velocities of 8.57 and 5.15 × 10⁵ m/s. With one relaxation time, the current's spin polarisation is 52%, in favour of the majority spin."]}, "run_times": {"this_property": ["r²SCAN single point with band energies, 3 runs (4 atoms, 3,888 k-points, spin-polarised): from 12 s (bands at 301 k-points) to 13 s (bands at 320 k-points) on 16 vCPUs (AMD EPYC), summing to 38 s.", "BoltzTraP2, band interpolation and Boltzmann transport, 2 runs (4 atoms, 8 bands): 9 s (163 irreducible k-points) and 11 s (301 irreducible k-points) on 4 vCPUs (AMD EPYC).", "Together these used 11 vCPU-minutes."]}}